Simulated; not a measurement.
{"formula": "(NH4)6Sb4(SO4)3F12", "space_group": "P3", "property": "relaxed structure and ground state", "method": {"name": "r²SCAN+D4", "program": "dft", "in_general": "The crystal is relaxed with density functional theory in a plane-wave PAW code, using r²SCAN+D4, with spin. That is r²SCAN, a meta-GGA functional, with the D4 correction for dispersion forces. DFT starts from a learned potential's guess (PET-MAD or PET-OMat) where that lies near the starting structure, and from the starting structure too where the guess goes far. A few collinear magnetic orders are tried wherever a moment survives, and the relaxation keeps the starting symmetry unless such an order lowers it. All this is at 0 K, for perfectly ordered crystals, without zero-point energy, spin–orbit coupling or a Hubbard U. D4 adds an attraction between pairs of atoms, whose strength goes by their elements, their numbers of neighbours and their estimated charges, and a term for triples. For many elements the pairs' strength can change abruptly with the number of neighbours, which put steps of up to 40 meV per atom in the energies of their measured crystals as we scaled the cells. Such steps turned up with Be, Na, Mg, K, Ca, Cr, Mn, Fe, Co, Ni, Rb, Sr, Tc, Ru, Pd, In, Sn, Cs, Ba, Eu, Re, Os, Tl and Pb, though seldom with some of them. Smaller ones, of up to about 7 meV per atom, also turned up with some of the other elements, most often Mo and W."}, "values": {"volume_Å3_per_atom": 10.05, "density_g_per_cm3": 3.01, "formation_energy_eV_per_atom": -1.336, "band_gap_eV": 4.54, "least_direct_gap_eV": 4.54, "magnetic_order": "none"}, "structure": {"cell": {"a": 16.861, "c": 7.467}, "sites": [["N", "3d", 0.0182, 0.2676, 0], ["N", "3d", 0.0582, 0.4809, 0.7127], ["N", "3d", 0.1301, 0.7432, 0.4895], ["N", "3d", 0.269, 0.2356, 0.8014], ["N", "3d", 0.3893, 0.1202, 0.3749], ["N", "3d", 0.4574, 0.3958, 0.1683], ["H", "3d", 0.0065, 0.5638, 0.1849], ["H", "3d", -0.0074, 0.2168, 0.095], ["H", "3d", 0.0261, 0.7913, 0.7789], ["H", "3d", 0.0571, 0.2552, 0.9103], ["H", "3d", 0.0492, 0.4755, 0.5754], ["H", "3d", 0.0904, 0.6738, 0.4873], ["H", "3d", 0.0737, 0.5445, 0.7572], ["H", "3d", 0.0579, 0.3304, 0.058], ["H", "3d", 0.1097, 0.4682, 0.746], ["H", "3d", 0.09, 0.7718, 0.4615], ["H", "3d", 0.1807, 0.7642, 0.3955], ["H", "3d", 0.1607, 0.7647, 0.6122], ["H", "3d", 0.262, 0.175, 0.756], ["H", "3d", 0.2829, 0.2424, 0.9367], ["H", "3d", 0.3015, 0.0344, 0.9312], ["H", "3d", 0.3214, 0.2883, 0.7313], ["H", "3d", 0.3324, 0.1181, 0.3216], ["H", "3d", 0.3916, 0.0623, 0.3411], ["H", "3d", 0.4021, 0.3319, 0.1899], ["H", "3d", 0.387, 0.1241, 0.5111], ["H", "3d", 0.4473, 0.1759, 0.3283], ["H", "3d", 0.4343, 0.0015, 0.7703], ["H", "3d", 0.5083, 0.41, 0.2594], ["H", "3d", 0.4816, 0.4005, 0.0407], ["Sb", "1a", 0, 0, 0.0218], ["Sb", "1b", "1/3", "2/3", 0.4904], ["Sb", "1c", "2/3", "1/3", 0.4069], ["Sb", "3d", 0.0199, 0.1533, 0.5253], ["Sb", "3d", 0.2183, 0.721, 0.9888], ["Sb", "3d", 0.5067, 0.2053, 0.8938], ["S", "3d", 0.1239, 0.5089, 0.2566], ["S", "3d", 0.1965, 0.1728, 0.2509], ["S", "3d", 0.4991, 0.3671, 0.6205], ["O", "3d", 0.0145, 0.8207, 0.4371], ["O", "3d", 0.0389, 0.8792, 0.1332], ["O", "3d", 0.0367, 0.4474, 0.3453], ["O", "3d", 0.1258, 0.474, 0.0738], ["O", "3d", 0.1333, 0.6015, 0.2406], ["O", "3d", 0.201, 0.086, 0.2606], ["O", "3d", 0.2018, 0.5152, 0.3607], ["O", "3d", 0.2839, 0.247, 0.1859], ["O", "3d", 0.4173, 0.372, 0.5733], ["O", "3d", 0.4762, 0.2694, 0.6282], ["O", "3d", 0.5328, 0.4089, 0.8012], ["O", "3d", 0.5728, 0.4161, 0.4864], ["F", "3d", 0.058, 0.2657, 0.3956], ["F", "3d", 0.0964, 0.6469, 0.8777], ["F", "3d", 0.1033, 0.0316, 0.8567], ["F", "3d", 0.1049, 0.2353, 0.7152], ["F", "3d", 0.1612, 0.7756, 0.1227], ["F", "3d", 0.1904, 0.4275, 0.7956], ["F", "3d", 0.2341, 0.6504, 0.6548], ["F", "3d", 0.2486, 0.0719, 0.6397], ["F", "3d", 0.402, 0.2104, 0.9921], ["F", "3d", 0.4154, 0.1022, 0.7513], ["F", "3d", 0.4731, 0.1065, 0.0684], ["F", "3d", 0.5609, 0.2796, 0.242]], "relaxed_in": "r²SCAN+D4", "starting_structure": "one from the Crystallography Open Database (Waskowska and Lis, Acta Crystallographica C (39,1983-), 1988), to which we added H by geometry, and in which we moved one misplaced Sb site", "before_relaxation": {"space_group": "P3", "cell": {"a": 17.07, "c": 7.515}, "sites": [["N", "3d", 0.0291, 0.2685, 0], ["N", "3d", 0.0606, 0.4868, 0.6887], ["N", "3d", 0.131, 0.7407, 0.4645], ["N", "3d", 0.2683, 0.2304, 0.7914], ["N", "3d", 0.3896, 0.12, 0.3543], ["N", "3d", 0.4556, 0.3905, 0.1487], ["H", "3d", 0.0015, 0.5717, 0.1552], ["H", "3d", 0.0134, 0.2389, 0.1181], ["H", "3d", 0.0231, 0.7862, 0.7935], ["H", "3d", 0.0321, 0.2271, 0.9116], ["H", "3d", 0.0649, 0.4764, 0.5604], ["H", "3d", 0.0701, 0.6901, 0.4951], ["H", "3d", 0.0831, 0.5519, 0.7094], ["H", "3d", 0.0885, 0.3248, 0.0068], ["H", "3d", 0.0976, 0.4678, 0.7576], ["H", "3d", 0.1286, 0.7973, 0.4541], ["H", "3d", 0.1507, 0.7278, 0.3498], ["H", "3d", 0.1744, 0.7477, 0.559], ["H", "3d", 0.2539, 0.1733, 0.7308], ["H", "3d", 0.288, 0.2295, 0.9149], ["H", "3d", 0.3011, 0.0178, 0.9634], ["H", "3d", 0.3174, 0.2821, 0.7264], ["H", "3d", 0.3272, 0.1076, 0.3327], ["H", "3d", 0.391, 0.0629, 0.3463], ["H", "3d", 0.4074, 0.3271, 0.1287], ["H", "3d", 0.4094, 0.1465, 0.4744], ["H", "3d", 0.4307, 0.1632, 0.2639], ["H", "3d", 0.4545, 0.0033, 0.7273], ["H", "3d", 0.4872, 0.3947, 0.2617], ["H", "3d", 0.4993, 0.4105, 0.0491], ["Sb", "1a", 0, 0, 0.0077], ["Sb", "1b", "1/3", "2/3", 0.4666], ["Sb", "1c", "2/3", "1/3", 0.3711], ["Sb", "3d", 0.0239, 0.1556, 0.514], ["Sb", "3d", 0.2175, 0.7233, 0.9621], ["Sb", "3d", 0.5045, 0.199, 0.8701], ["S", "3d", 0.1272, 0.5138, 0.2346], ["S", "3d", 0.1971, 0.1687, 0.2434], ["S", "3d", 0.4978, 0.3628, 0.6027], ["O", "3d", 0.0105, 0.8224, 0.4264], ["O", "3d", 0.0339, 0.8732, 0.1232], ["O", "3d", 0.0396, 0.4502, 0.3115], ["O", "3d", 0.1317, 0.4834, 0.0532], ["O", "3d", 0.1349, 0.6034, 0.2238], ["O", "3d", 0.1972, 0.0808, 0.2483], ["O", "3d", 0.2011, 0.5183, 0.3431], ["O", "3d", 0.2824, 0.2392, 0.1832], ["O", "3d", 0.4187, 0.3699, 0.5562], ["O", "3d", 0.4739, 0.2661, 0.6073], ["O", "3d", 0.5281, 0.4014, 0.783], ["O", "3d", 0.5714, 0.4124, 0.4723], ["F", "3d", 0.063, 0.2652, 0.3803], ["F", "3d", 0.0971, 0.6531, 0.8515], ["F", "3d", 0.1016, 0.0297, 0.8492], ["F", "3d", 0.1081, 0.2343, 0.6973], ["F", "3d", 0.163, 0.7776, 0.0988], ["F", "3d", 0.189, 0.4282, 0.776], ["F", "3d", 0.2374, 0.6546, 0.6256], ["F", "3d", 0.2452, 0.0628, 0.6238], ["F", "3d", 0.4, 0.2003, 0.9679], ["F", "3d", 0.4201, 0.0981, 0.7242], ["F", "3d", 0.4756, 0.1054, 0.0465], ["F", "3d", 0.5625, 0.282, 0.2136]]}}, "notes_on_the_results": {"notes": ["Relaxed (NH₄)₆Sb₄(SO₄)₃F₁₂: space group P3, 183 atoms in the primitive cell, 10.05 Å³ per atom, 3.01 g/cm³", "Neighbours: N1, N2, N3, N4, N5 and N6 have 4 H at 1.02 to 1.03 Å. H1, H2, H5, H10, H14, H16, H18, H19, H23 and H24 have 1 N at 1.02 to 1.03 Å, and face 1 O at 1.77 to 1.99 Å (N–H···O 155 to 177°). H3, H4, H7, H9, H12, H13, H20, H21 and H22 have 1 N at 1.02 to 1.03 Å, and face 1 F at 1.77 to 1.95 Å (N–H···F 145 to 178°). H6, H8, H11 and H17 have 1 N at 1.02 Å, and face 1 O at 2.03 to 2.12 Å (N–H···O 133 to 165°). H15 has 1 N at 1.02 Å, and faces 1 F at 2.15 Å (N–H···F 158°). Sb1, Sb2 and Sb3 have 3 F at 1.98 Å and 3 O at 2.57 to 2.65 Å [SbF₃ trigonal pyramid]. Sb4, Sb5 and Sb6 have 4 F (3 at 1.91 to 2.00 and 1 at 2.75 to 2.83 Å) and 2 O at 2.43 to 2.60 Å. S1, S2 and S3 have 4 O at 1.46 to 1.50 Å. O1, O2, O4, O5, O6, O7, O10, O11 and O12 have 1 S at 1.47 to 1.50 Å and 1 Sb at 2.43 to 2.65 Å (S–O–Sb 113 to 127°). O3, O8 and O9 have 1 S at 1.46 to 1.47 Å. F1, F5, F9 and F11 have 1 Sb at 1.91 to 1.96 Å. F2, F6, F8 and F10 have 1 H at 1.77 to 1.88 Å on another atom and 1 Sb at 1.96 to 1.98 Å. F3 and F7 have 2 Sb (1 at 1.98 and 1 at 2.75 to 2.83 Å) (138 to 139° apart). F4 has 2 H at 1.78 and 1.82 Å on other atoms and 1 Sb at 2.00 Å. F12 has 1 H at 1.95 Å on another atom and 2 Sb at 1.98 and 2.83 Å (Sb–F–Sb 142°).", "The strongest bonds, judged by their lengths, form separate Sb₄S₃O₁₂F₁₂, Sb₃S₃O₁₂F₉, NH₄ and SbF₃ groups, and the shortest contact between those is H–O at 1.77 Å. Between atoms other than H it is Sb–O at 2.65 Å.", "DFT ends in this structure from the starting structure. From a learned potential's guess it ends with 54 of the 183 atoms over 0.15 Å from their places here, by up to 0.79 Å for H. That is 68 meV lower for all 183 atoms together.", "Formation energy: −1.336 eV per atom, from N₂ molecules, H₂ molecules, rhombohedral Sb (space group R-3m), orthorhombic S₈ (space group Fddd), O₂ molecules and F₂ molecules.", "Magnetism: no moments survive from a start with parallel spins.", "Band gap (r²SCAN+D4): 4.54 eV, direct, at Γ."]}, "run_times": {"this_calculation": ["The learned potential PET-MAD, first guess at the structure, which DFT may not use (183 atoms): 2.9 min on 4 vCPUs (Intel Xeon).", "r²SCAN+D4 single point, 2 runs (183 atoms, 9 k-points, spin-polarised): 49 s to 3.4 min each on 16 vCPUs.", "r²SCAN+D4 relaxation, 5 runs (183 atoms): from 87 s (24 k-points, 2 steps) to 2.6 min (9 k-points, 9 steps) on 16 vCPUs, summing to 9.9 min.", "r²SCAN+D4 single point with band energies, 2 runs (183 atoms, 9 k-points): 2.7 min (bands at 21 k-points) and 4.9 min (bands at 26 k-points) on 16 vCPUs (Intel Xeon).", "Together these used 6.0 vCPU-hours."]}}